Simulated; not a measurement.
{"title": "Selective deposition: a molecule's loss from a full layer of SiMe₃(NMe₂) [(dimethylamino)trimethylsilane] on bare Pt(111), by H₂ [hydrogen]", "notation": "A star marks what is bound to the surface. Where an atom or a bond is called the face's, it may be the layer's.", "scope": "Only a few sorts of loss were searched, and “the by-product” is whatever leaves the layer. The co-reactant has to react within the layer. Any that splits elsewhere on the metal and diffuses in is left out. No other isomer of what leaves was searched.", "series": [{"series": "Selective deposition: a molecule's loss from a layer of SiMe₃(NMe₂) [(dimethylamino)trimethylsilane] on each surface, by H₂ [hydrogen]", "what_changes": "the surface"}, {"series": "Selective deposition: a molecule's loss from a layer of each inhibitor on bare Pt(111), by H₂ [hydrogen]", "what_changes": "the inhibitor"}, {"series": "Selective deposition: a molecule's loss from a layer of SiMe₃(NMe₂) [(dimethylamino)trimethylsilane] on bare Pt(111), by each co-reactant", "what_changes": "the co-reactant"}], "method": {"slab": "The slab was cut from the bulk crystal, with 4 atomic layers. The lowest 2 are held at the bulk's places. Its pattern was then repeated in a wider cell. It carries a layer of SiC₅H₁₄N from SiMe₃(NMe₂), held by C–Pt and N–Pt bonds (SiMe₃(NMe₂) → SiC₅H₁₄N* + ½ H₂), with 3 in the cell, or 1.8 per nm². Learned potentials proposed that packing, and it's full by our own criterion. For each sort of loss up to three molecules were tried, from the half that the potential finds better held (or the nearest pairs, for a disulfide), and the easiest is given. A weaker one may go sooner, and the last ones later. For this record DFT relaxed all but the 50 held atoms of the slab's 163 (Pt₁₀₀Si₃C₁₅H₄₂N₃), in a periodic cell of 13.88 by 13.88 Å at 120° (1.67 nm²) that is 27.5 Å high.", "dft": "Plane-wave PAW DFT, with a cutoff of 570 eV (around which the plane waves fade out), a 2×2 mesh of k-points shifted from Γ by 0.5 and 0.5 of a step, Gaussian smearing of 0.2 eV and a dipole correction. Each gas is one molecule in a box, at the same cutoff. Structures were converged on r²SCAN+rVV10's own forces, to 0.03 eV/Å unless a doubt says otherwise, by our optimiser, in which a learned potential only chooses the next point. Each energy is then a single point with a search for lower electronic states, magnetic ones included. The values in optB88-vdW, rev-vdW-DF2 and RPBE are such single points on r²SCAN+rVV10's structures, and not those methods' own minima or saddles. RPBE has no dispersion term, so can put a state that dispersion binds, as it does a large adsorbed molecule, far too high.", "search_for_poses": "The bound state is the lowest unreacted one that the searches for reactions met, so only places near the reacting sites were tried.", "search_for_reactions": "The sorts of reaction were chosen by rule, from the molecule's groups and the face's sites. Each was searched with the potential PET-MAD (PET-MAD-S 1.6, learned from r²SCAN without spin), with D3(BJ) added, from many docked starts at a few sites of each kind, by climbing from half-made bonds and by driving them. DFT followed the likeliest paths of the likeliest sorts, going by their tops and by how firmly their products are held. A product is its own path's, and a lower one may lie at another site. A saddle has a negative curvature in DFT, and was followed down on both sides. No barrier was searched for between the gas, the bound state and a path's own start. A lower path, or another reaction altogether, may exist.", "warnings": "The optimiser's points go through the program's interface for dynamics, which can warn of a trajectory's energy whenever the search jumps to an unrelated structure. A real change of electronic state at a given structure shows against its single point, and is then listed as a doubt.", "states": "All of these are r²SCAN+rVV10's, unless a key names another method. An atom's number is its place in the cell, and a bonded neighbour is any atom within about 1.3 times the sum of the covalent radii, which at a saddle can be a mere contact. Energies count from the surface before the step, with any arriving gas far away. An imaginary wavenumber is from DFT's curvature along a direction that the optimiser's model gave, so its size is a lower limit. Where a molecule has no bound empty level, its LUMO is a state of its box. The dipole is the whole cell's, and is positive where its positive end is on top. Lists of vibrations hold the other atoms still, and so can give a smaller imaginary one. Positions are those of the molecule and the atoms that hold it, with the vacuum along +z."}, "known_errors": ["This method's transition states missed our check against measurements: r²SCAN+rVV10 put 18 of 19, mostly of small molecules on silicon and metals, lower against the gas than experiments do, and was off by 0.38 eV on average (76% of their mean size, or 3.7 decades in a rate at 250 °C), and rev-vdW-DF2 by 0.30 eV (59%). A second check judged r²SCAN+rVV10's mean errors by pass marks that we fixed beforehand. Its measurements are mostly of small molecules, and its desorptions mostly of weakly bound ones, near 200 K. The 55 free-energy barriers to desorption from metals were 22% off, mostly too high, which passes, but is no better than guessing one value for all (rev-vdW-DF2 was 30% off, mostly too low, and misses). Without Au and Ag r²SCAN+rVV10's error is 32%, which would miss. The 31 on bare oxides and graphite were 18% off, which passes (rev-vdW-DF2 was 29% off, and misses). The 20 prefactors of desorption were 1.5 decades off, mostly too high, which only just passes, but is no better than guessing one value for all. The 16 free-energy barriers to a first reaction on metals were 26% off, mostly too low, which misses (rev-vdW-DF2 was 26% off, mostly too low, and misses). The 14 free-energy barriers to a layer's decomposition on metals were 51% off, mostly too high, which misses, and is no better than guessing one value for all (rev-vdW-DF2 was 50% off, and misses). The worst was four times too high, in a perfect layer that left its fragments no free site, and 3 more layers gave no value. The 10 chances that a precursor reacts at a collision were 4.2 decades off, too high in 8, which misses, and is no better than guessing one value for all (rev-vdW-DF2 was 4.0 decades off, too high in 8, and misses). About half of those references are our estimates from the dose that saturates a face, whereas the calculation is for its best site. The 12 chances that H₂ or CH₄ reacts at a collision with a metal were 1.6 decades off, too high in 12, which passes (rev-vdW-DF2 was 1.0 decades off, too high in 10, and passes). The 43 full layers' densities were 27% off, which misses. On metals the outcome was right for 42 of 43 molecules that react on heating, and 18 of 27 that leave whole, which misses. Another 5 of its slowest cases hadn't ended. No rate was checked for a precursor of Mo, Ru or Hf, on a native oxide, or for any precursor on a layer.", "Outside the rates, energies are electronic ones, extrapolated to no smearing, with no zero-point, thermal or entropy terms and no spin–orbit coupling. They hold for this slab and coverage, and the slab's size wasn't varied for this case.", "The layer is one small, perfect patch, and its neighbours' rearranging adds noise to every energy. A molecule beside a gap, a step or an earlier loss may go much sooner. One that has made further bonds to the face or to its neighbours, which this layer leaves out, may go much later.", "These are calculated steps on ideal slabs, and no forecast of whether or where a film grows, even where the methods agree. A rule that we built on such steps called 22 of 50 published cases of selective deposition rightly (44%), where always saying “no selectivity” gets 25."], "doubts": ["Some of these results are doubtful; see the notes after them."], "binding": {"value": {"quantity": "adsorption energy, which is negative where it binds. With its sign turned it's the barrier to desorption, if none lies in the way of adsorption", "eV": {"r²SCAN+rVV10": -0.05, "optB88-vdW": -0.07, "rev-vdW-DF2": -0.04, "RPBE": 0.17}, "agreement": "The slab's 3 methods with dispersion agree on the sign, and span 0.03 eV, about a value near zero. RPBE, without dispersion, has the opposite sign to r²SCAN+rVV10."}, "held_by": "no bond or hydrogen bond, going by distances", "shortest_distances_Å": {"its H to the face's H": 2.23}, "states": {"the surface alone": {"bonded_neighbours_Å": {"H104": "C102 1.10", "H139": "C134 1.10"}, "bader_charges_e": {"H104": 0.01, "H139": -0.01}, "work_function_eV": 3.6, "dipole_e_Å": 2.05}, "the free molecule": {"bonded_neighbours_Å": {"H164": "H165 0.74"}, "bader_charges_e": {"H164": 0.0}, "homo_lumo_gap_eV": {"r²SCAN+rVV10": 10.91}}, "the bound molecule": {"bonded_neighbours_Å": {"H104": "C102 1.09", "H139": "C134 1.09", "H164": "H165 0.75"}, "bader_charges_e": {"H104": 0.01, "H139": 0.04, "H164": 0.02, "sum over the atoms from the gas": -0.01}, "work_function_eV": 3.61, "dipole_e_Å": 2.04}}, "vibrations": {"method": "r²SCAN+rVV10, harmonic, with imaginary wavenumbers written as negative", "moving_atoms": "H2", "zero_point_energy_less_the_reactants_eV": 0.08, "wavenumbers_per_cm": [4332, 386, 333, 311, 211, 103]}, "positions_Å": "C102 -0.14 1.50 15.02; H104 -1.13 1.87 15.29; C134 -4.54 5.46 15.68; H139 -4.63 4.48 15.19; H164 -2.63 3.41 15.88; H165 -2.57 3.44 16.63"}, "reactions": [{"sort": "the group's replacement by the co-reactant", "equation": "C₅H₁₄NSi* + H₂ → SiMe₃(NMe₂) + H*", "reacting_bonds": {"where_the_path's_search_began": "at a Pt atom bonded to nine Pt, for the second molecule that was tried", "bonds_to_form": ["H165–C102"], "bonds_to_break": ["H164–H165"], "pairs_that_the_search_drew_together": ["H164–Pt93"], "bonds_free_to_break_or_stay": ["C102–Pt97", "N114–Pt77"]}, "outcome": "Two saddles were found on the path.", "values": [{"quantity": "barrier, from the bound molecule to the highest saddle", "eV": {"r²SCAN+rVV10": 0.24, "optB88-vdW": 0.44, "rev-vdW-DF2": 0.3, "RPBE": 0.4}, "agreement": "The slab's 3 methods with dispersion span 0.20 eV, or 83% of r²SCAN+rVV10's value."}, {"quantity": "energy of the highest saddle, from the reactants apart", "eV": {"r²SCAN+rVV10": 0.18, "optB88-vdW": 0.37, "rev-vdW-DF2": 0.26, "RPBE": 0.57}, "agreement": "The slab's 3 methods with dispersion agree on the sign, and span 0.19 eV, or 106% of r²SCAN+rVV10's value. RPBE, without dispersion, has the same sign as r²SCAN+rVV10."}, {"quantity": "largest rise to a saddle on the path itself, between the two states that give it in r²SCAN+rVV10", "definition": "The energy of saddle 2 less that of intermediate 1. It's the path's largest rise from a minimum to a later saddle.", "eV": {"r²SCAN+rVV10": 0.82, "optB88-vdW": 0.77, "rev-vdW-DF2": 0.76, "RPBE": 0.75}, "agreement": "The slab's 3 methods with dispersion span 0.06 eV, or 7% of r²SCAN+rVV10's value."}, {"quantity": "reaction energy with all the products on the surface, from the reactants apart", "eV": {"r²SCAN+rVV10": -0.58, "optB88-vdW": -0.51, "rev-vdW-DF2": -0.49, "RPBE": -0.48}, "agreement": "The slab's 3 methods with dispersion agree on the sign, and span 0.09 eV, or 16% of r²SCAN+rVV10's value. RPBE, without dispersion, has the same sign as r²SCAN+rVV10."}, {"quantity": "reaction energy with the by-product in the gas, from the reactants apart", "eV": {"r²SCAN+rVV10": 0.71, "optB88-vdW": 0.66, "rev-vdW-DF2": 0.5, "RPBE": -1.42}, "agreement": "The slab's 3 methods with dispersion agree on the sign, and span 0.21 eV, or 30% of r²SCAN+rVV10's value. RPBE, without dispersion, has the opposite sign to r²SCAN+rVV10."}, {"quantity": "desorption energy of the by-product, which includes the surface's relaxation afterwards, with no barrier searched for", "eV": {"r²SCAN+rVV10": 1.29, "optB88-vdW": 1.17, "rev-vdW-DF2": 0.99, "RPBE": -0.93}, "agreement": "The slab's 3 methods with dispersion agree on the sign, and span 0.30 eV, or 23% of r²SCAN+rVV10's value. RPBE, without dispersion, has the opposite sign to r²SCAN+rVV10."}], "notes": ["Where two minima follow each other on the path, the saddle between them wasn't located. They can differ in conformation or in bonding."], "states": [{"state": "the path's start", "is": "a minimum", "energy_eV": -0.05, "lengths_Å": {"H165–C102": 3.5, "H164–H165": 0.75, "H164–Pt93": 3.6, "C102–Pt97": 2.06, "N114–Pt77": 2.21}, "bonded_neighbours_Å": {"Pt77": "N114 2.21, 9 Pt at 2.79 to 2.93", "Pt93": "9 Pt at 2.75 to 2.79", "Pt97": "C102 2.06, 9 Pt at 2.76 to 2.91", "C102": "H104 1.09, H103 1.10, Si101 1.85, Pt97 2.06", "N114": "C115 1.48, C113 1.48, Si101 1.84, Pt77 2.21", "H164": "H165 0.75", "H165": "H164 0.75"}, "bader_charges_e": {"Pt77": 0.12, "Pt93": -0.07, "Pt97": 0.08, "C102": -0.87, "N114": -1.31, "H164": 0.02, "H165": -0.03, "sum over the atoms from the gas": -0.01}, "work_function_eV": 3.61, "dipole_e_Å": 2.04}, {"state": "saddle 1", "is": "a saddle", "energy_eV": 0.18, "lengths_Å": {"H165–C102": 2.95, "H164–H165": 0.77, "H164–Pt93": 2.07, "C102–Pt97": 2.06, "N114–Pt77": 2.21}, "angles_deg": {"H164–H165–C102": 103, "Pt97–C102–H165": 91}, "imaginary_wavenumber_per_cm": 423, "bonded_neighbours_Å": {"Pt77": "N114 2.21, 9 Pt at 2.78 to 2.93", "Pt93": "9 Pt at 2.77 to 2.82", "Pt97": "C102 2.06, 9 Pt at 2.76 to 2.92", "C102": "H104 1.09, H103 1.10, Si101 1.85, Pt97 2.06", "N114": "C115 1.48, C113 1.48, Si101 1.83, Pt77 2.21", "H164": "H165 0.77", "H165": "H164 0.77"}, "bader_charges_e": {"Pt77": 0.12, "Pt93": -0.02, "Pt97": 0.09, "C102": -0.87, "N114": -1.32, "H164": 0.02, "H165": -0.01}, "work_function_eV": 3.58, "dipole_e_Å": 2.07}, {"state": "intermediate 1", "is": "a minimum", "energy_eV": -0.74, "lengths_Å": {"H165–C102": 2.96, "H164–H165": 2.16, "H164–Pt93": 1.93, "C102–Pt97": 2.06, "N114–Pt77": 2.22}, "bonded_neighbours_Å": {"Pt77": "N114 2.22, 9 Pt at 2.78 to 2.93", "Pt93": "H165 1.54, H164 1.93, 9 Pt at 2.75 to 2.89", "Pt97": "C102 2.06, 9 Pt at 2.75 to 2.92", "C102": "H104 1.09, H103 1.10, Si101 1.84, Pt97 2.06", "N114": "C115 1.48, C113 1.48, Si101 1.83, Pt77 2.22", "H164": "Pt94 1.78, Pt89 1.83, Pt93 1.93", "H165": "Pt93 1.54"}, "bader_charges_e": {"Pt77": 0.12, "Pt93": 0.03, "Pt97": 0.09, "C102": -0.87, "N114": -1.32, "H164": -0.06, "H165": -0.01}, "work_function_eV": 3.6, "dipole_e_Å": 2.05, "other_bonds_since_the_reactants": "Pt89–H164, Pt93–H165 and Pt94–H164 formed"}, {"state": "intermediate 2", "is": "a minimum", "energy_eV": -0.65, "lengths_Å": {"H165–C102": 2.4, "H164–H165": 2.2, "H164–Pt93": 1.55, "C102–Pt97": 2.07, "N114–Pt77": 2.22}, "other_bonds_since_the_reactants": "Pt93–H165, Pt96–H165 and Pt97–H165 formed"}, {"state": "saddle 2", "is": "a saddle", "energy_eV": 0.08, "lengths_Å": {"H165–C102": 1.38, "H164–H165": 2.69, "H164–Pt93": 1.55, "C102–Pt97": 2.25, "N114–Pt77": 2.22}, "angles_deg": {"H164–H165–C102": 88, "Pt97–C102–H165": 48}, "imaginary_wavenumber_per_cm": 760, "bonded_neighbours_Å": {"Pt77": "N114 2.22, 9 Pt at 2.77 to 2.93", "Pt93": "H164 1.55, 9 Pt at 2.74 to 2.90", "Pt97": "H165 1.68, C102 2.25, 9 Pt at 2.76 to 2.93", "C102": "H104 1.09, H103 1.10, H165 1.38, Si101 1.86, Pt97 2.25", "N114": "C113 1.48, C115 1.49, Si101 1.82, Pt77 2.22", "H164": "Pt93 1.55", "H165": "C102 1.38, Pt97 1.68"}, "bader_charges_e": {"Pt77": 0.1, "Pt93": -0.02, "Pt97": 0.04, "C102": -0.87, "N114": -1.33, "H164": -0.04, "H165": 0.12}, "work_function_eV": 3.5, "dipole_e_Å": 2.15}, {"state": "the path's end", "is": "a minimum", "energy_eV": -0.58, "lengths_Å": {"H165–C102": 1.1, "H164–H165": 3.08, "H164–Pt93": 1.54, "C102–Pt97": 3.23, "N114–Pt77": 2.31}, "bonded_neighbours_Å": {"Pt77": "N114 2.31, 9 Pt at 2.78 to 2.95", "Pt93": "H164 1.54, 9 Pt at 2.76 to 2.87", "Pt97": "9 Pt at 2.73 to 2.80", "C102": "H104 1.09, H103 1.10, H165 1.10, Si101 1.85", "N114": "C113 1.48, C115 1.48, Si101 1.83, Pt77 2.31", "H164": "Pt93 1.54", "H165": "C102 1.10"}, "bader_charges_e": {"Pt77": 0.09, "Pt93": -0.02, "Pt97": -0.06, "C102": -0.8, "N114": -1.33, "H164": -0.03, "H165": 0.05}, "work_function_eV": 3.6, "dipole_e_Å": 2.05}, {"state": "the surface after the step", "is": "a minimum", "lengths_Å": {"H164–Pt93": 1.55}, "bonded_neighbours_Å": {"Pt77": "9 Pt at 2.75 to 2.81", "Pt93": "H164 1.55, 9 Pt at 2.77 to 2.88", "Pt97": "9 Pt at 2.75 to 2.80", "H164": "Pt93 1.55"}, "bader_charges_e": {"Pt77": -0.07, "Pt93": -0.02, "Pt97": -0.06, "H164": -0.01}, "work_function_eV": 4.04, "dipole_e_Å": 1.65}, {"state": "the leaving gas", "is": "a molecule of SiC₅H₁₅N", "lengths_Å": {"H165–C102": 1.09}, "bonded_neighbours_Å": {"C102": "H104 1.09, H165 1.09, H103 1.09, Si101 1.88", "N114": "C115 1.45, C113 1.45, Si101 1.73", "H165": "C102 1.09"}, "bader_charges_e": {"C102": -0.72, "N114": -1.51, "H165": -0.01}, "homo_lumo_gap_eV": {"r²SCAN+rVV10": 4.76}}], "vibrations_at_its_top": {"method": "r²SCAN+rVV10, harmonic, with imaginary wavenumbers written as negative", "moving_atoms": "C5H16NPtSi", "zero_point_energy_less_the_reactants_eV": 0.06, "wavenumbers_per_cm": [3867, 3103, 3084, 3081, 3077, 3066, 3059, 3046, 3020, 3015, 3010, 2983, 2960, 2948, 2936, 1473, 1466, 1459, 1452, 1447, 1437, 1433, 1422, 1419, 1408, 1369, 1268, 1261, 1233, 1171, 1130, 1099, 1021, 1013, 947, 905, 846, 819, 778, 745, 735, 689, 665, 608, 597, 519, 494, 465, 446, 359, 355, 331, 322, 312, 273, 256, 249, 224, 219, 207, 187, 172, 155, 141, 108, 106, 104, 99, 73, 70, 54, -424]}, "positions_Å": {"saddle 1": "Pt77 1.42 4.00 13.00; Pt93 -2.76 1.60 12.82; Pt97 0.03 1.58 12.97; Si101 1.31 2.46 15.91; C102 0.04 1.45 15.03; H103 0.19 0.40 15.30; H104 -0.95 1.74 15.38; C105 3.02 1.75 16.02; H106 3.62 1.87 15.11; H107 2.93 0.67 16.20; H108 3.57 2.18 16.86; C109 0.73 2.65 17.69; H110 1.34 3.34 18.28; H111 0.82 1.67 18.17; H112 -0.31 2.96 17.78; C113 0.21 4.93 15.64; N114 1.39 4.15 15.20; C115 2.60 4.86 15.70; H116 -0.71 4.41 15.36; H117 0.21 5.90 15.15; H118 0.24 5.07 16.73; H119 3.50 4.36 15.35; H120 2.58 4.90 16.80; H121 2.60 5.88 15.30; H164 -3.03 2.31 14.74; H165 -2.90 1.63 15.08", "the surface after the step": "Pt77 1.41 4.00 12.80; Pt93 -2.74 1.62 12.91; Pt97 0.03 1.61 12.79; H164 -2.65 1.77 14.44"}}], "rates": {"about": "Rates are by transition-state theory, from each named method's energies on r²SCAN+rVV10's structures, with a value for each temperature. The spread is the range of the methods' logarithms. rev-vdW-DF2 and optB88-vdW are close kin, so their agreement shows little. Gases are ideal, with their translation, rigid rotation, symmetry number and spin. Calculated vibrations are r²SCAN+rVV10's harmonic ones, of the whole molecule and of the surface's light atoms that it engages. A small imaginary one counts as real, and any under 50 cm⁻¹ is raised to that. Every site is taken to cover 0.2 nm², to match the calculated one, to ignore its neighbours and to trap each molecule that strikes it while it's empty. Desorption follows from that by detailed balance. “At once” marks a constant over kT/h, about 10¹³ s⁻¹, where this theory fails and no spread is given. A reaction's rate is how fast an unreacted site is converted for good, if that were its only reaction. A layer's group that leaves as a molecule counts as lost only once it's in the gas. The rate includes the wait for a molecule, so it can't exceed the collisions, and methods that all reach that limit may still differ on the barrier. Tunnelling, other conformers and a weakly bound molecule's free gliding are left out, so the spread isn't the whole error. These are single steps on an ideal face, and not rates of growth.", "celsius": [150, 250, 350, 450], "gas_pressure_Pa": 10, "log10_collisions_with_a_site_per_second": [5.3, 5.2, 5.2, 5.1], "the_whole_molecule": {"vibrations": "calculated", "entropy_of_adsorption_J_per_mol_K_at_250_C_and_1_bar": -88, "desorption": {"log10_rate_constant_per_second": {"r²SCAN+rVV10": ["at once", "at once", "at once", "at once"], "rev-vdW-DF2": ["at once", "at once", "at once", "at once"], "optB88-vdW": ["at once", "at once", "at once", "at once"]}}, "log10_share_of_sites_taken_if_it_did_not_react": {"r²SCAN+rVV10": [-8.8, -8.8, -8.7, -8.7], "rev-vdW-DF2": [-8.9, -8.9, -8.8, -8.8], "optB88-vdW": [-8.6, -8.6, -8.6, -8.6], "spread": [0.3, 0.3, 0.2, 0.2]}}, "reactions": [{"equation": "C₅H₁₄NSi* + H₂ → SiMe₃(NMe₂) + H*", "vibrations": "calculated", "over_its_transition_state_from_the_bound_molecule": {"log10_prefactor_per_second_at_250_C": 12.3, "arrhenius_activation_energy_eV_at_250_C": {"r²SCAN+rVV10": 0.22, "rev-vdW-DF2": 0.28, "optB88-vdW": 0.42}, "log10_rate_constant_per_second": {"r²SCAN+rVV10": [9.8, 10.2, 10.6, 10.8], "rev-vdW-DF2": [9.0, 9.6, 10.1, 10.4], "optB88-vdW": [7.3, 8.3, 8.9, 9.4], "spread": [2.5, 1.9, 1.7, 1.4]}}, "log10_reverse_rate_constant_per_second": {"r²SCAN+rVV10": [4.3, 5.8, 6.9, 7.7], "rev-vdW-DF2": [4.4, 6.0, 7.0, 7.8], "optB88-vdW": [2.9, 4.7, 5.9, 6.8], "spread": [1.5, 1.3, 1.1, 1.0]}, "desorption_of_its_by_product": {"log10_prefactor_per_second_at_250_C": 18.7, "arrhenius_activation_energy_eV_at_250_C": {"r²SCAN+rVV10": 1.22, "rev-vdW-DF2": 0.92, "optB88-vdW": 1.11}, "log10_rate_constant_per_second": {"r²SCAN+rVV10": [4.1, 6.9, 8.8, 10.1], "rev-vdW-DF2": [7.7, 9.8, 11.2, 12.2], "optB88-vdW": [5.5, 8.0, 9.7, 10.9], "spread": [3.6, 2.9, 2.4, 2.1]}}, "log10_chance_that_a_colliding_molecule_reacts_before_it_leaves": {"r²SCAN+rVV10": [-4.7, -3.8, -3.3, -3.0], "rev-vdW-DF2": [-5.2, -4.4, -3.9, -3.5], "optB88-vdW": [-6.5, -5.5, -4.8, -4.3], "spread": [1.8, 1.7, 1.5, 1.3]}, "log10_rate_per_site_per_second": {"r²SCAN+rVV10": [0.6, 1.5, 1.9, 2.1], "rev-vdW-DF2": [0.1, 0.8, 1.3, 1.6], "optB88-vdW": [-1.3, -0.3, 0.3, 0.8], "spread": [1.9, 1.8, 1.6, 1.3]}}]}, "notes_on_the_results": {"doubts": ["The layer is crowded, in that its weakest molecule gains 0.4 eV less than a lone one in r²SCAN+rVV10. Any one molecule's loss can relieve that, so a fast loss may only thin the layer."]}, "run_times": ["r²SCAN+rVV10 relaxation, with the learned potential PET-MAD choosing the steps, 6 runs (143 to 165 atoms): 239 to 559 s each on 16 vCPUs (AMD EPYC, Intel Xeon).", "r²SCAN+rVV10 single point, with a search for lower electronic states, 11 runs (143 to 165 atoms): 1,811 to 5,365 s each on 16 vCPUs (AMD EPYC, Intel Xeon).", "r²SCAN+rVV10 relaxation of a molecule in the DFT code, with the learned potential PET-MAD choosing the steps, 2 runs (2 to 22 atoms): 11 to 140 s each on 8 vCPUs (AMD EPYC, Intel Xeon).", "r²SCAN+rVV10 single point of a molecule in the DFT code, with a search for lower electronic states, 2 runs (2 to 22 atoms): 14 to 86 s each on 8 vCPUs (AMD EPYC, Intel Xeon).", "search for the step's paths with the learned potential PET-MAD and D3(BJ) (165 atoms): 5,184 s on 32 vCPUs (Intel Xeon).", "r²SCAN+rVV10 search for saddles and their ends in the DFT code, with the learned potential PET-MAD choosing the steps, 3 runs (165 atoms): 3,977 to 14,287 s each on 16 vCPUs (AMD EPYC).", "anneals by molecular dynamics, and relaxations with a learned potential, and not DFT (143 atoms): 53 s on one shared H100.", "a run of the DFT code that needed more memory (143 atoms): 1,832 s on 16 vCPUs (Intel Xeon).", "r²SCAN+rVV10 single point, with a search for lower electronic states (143 atoms): 3,013 s on 32 vCPUs (Intel Xeon).", "rev-vdW-DF2 single point of a molecule in the DFT code, with a search for lower electronic states, 2 runs (2 to 22 atoms): 11 to 34 s each on 8 vCPUs (AMD EPYC).", "optB88-vdW single point of a molecule in the DFT code, with a search for lower electronic states, 2 runs (2 to 22 atoms): 9 to 37 s each on 8 vCPUs (AMD EPYC).", "RPBE single point of a molecule in the DFT code, with a search for lower electronic states, 2 runs (2 to 22 atoms): 6 to 19 s each on 8 vCPUs (AMD EPYC).", "rev-vdW-DF2 single point, with a search for lower electronic states (163 atoms): 1,378 s on 16 vCPUs (Intel Xeon).", "optB88-vdW single point, with a search for lower electronic states (163 atoms): 1,359 s on 16 vCPUs (Intel Xeon).", "RPBE single point, with a search for lower electronic states (163 atoms): 1,036 s on 16 vCPUs (AMD EPYC).", "rev-vdW-DF2 single points on 6 structures in the DFT code, with a search for lower electronic states (165 atoms): 6,194 s on 16 vCPUs (AMD EPYC).", "optB88-vdW single points on 6 structures in the DFT code, with a search for lower electronic states (165 atoms): 7,754 s on 16 vCPUs (AMD EPYC).", "RPBE single points on 6 structures in the DFT code, with a search for lower electronic states (165 atoms): 5,448 s on 16 vCPUs (AMD EPYC).", "r²SCAN+rVV10 force constants by finite differences in the DFT code, 10 runs (143 to 165 atoms): 590 to 10,413 s each on 16 vCPUs (AMD EPYC, Intel Xeon).", "r²SCAN+rVV10 force constants by finite differences in the DFT code, 2 runs (2 to 22 atoms): 23 to 918 s each on 8 vCPUs (AMD EPYC)."]}